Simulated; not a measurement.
{"formula": "BeSiN2", "space_group": "Pna2_1", "property": "relaxed structure and ground state", "method": {"name": "rev-vdW-DF2", "program": "VASP 6.6.1", "in_general": "The crystal is relaxed with density functional theory in VASP, a plane-wave PAW code, using rev-vdW-DF2, a nonlocal van der Waals functional, with spin. DFT starts from a learned potential's guess (PET-MAD or PET-OMat) where that lies near the starting structure, and from the starting structure too where the guess goes far. A few collinear magnetic orders are tried wherever a moment survives, and the relaxation keeps the starting symmetry unless such an order lowers it. All this is at 0 K, for perfectly ordered crystals, without zero-point energy, spin–orbit coupling or a Hubbard U. VASP gives the energies, forces and stresses, and our own optimiser moves the atoms and the cell, with the stress corrected for the finite cutoff."}, "structure": {"cell": {"a": 4.988, "b": 5.759, "c": 4.692}, "sites": [["Be", "4a", 0.0831, 0.1253, 0], ["Si", "4a", 0.0856, 0.6251, -0.0005], ["N", "4a", 0.0837, 0.1271, 0.3781], ["N", "4a", 0.0798, 0.623, 0.3747]], "relaxed_in": "rev-vdW-DF2", "starting_structure": "a measured one from the Crystallography Open Database", "before_relaxation": {"space_group": "Pna2_1", "cell": {"a": 4.977, "b": 5.747, "c": 4.674}, "sites": [["Be", "4a", 0.083, 0.125, 0], ["Si", "4a", 0.083, 0.625, 0], ["N", "4a", 0.083, 0.125, 0.376], ["N", "4a", 0.083, 0.625, 0.376]]}}, "values": {"volume_Å3_per_atom": 8.42, "density_g_per_cm3": 3.21, "formation_energy_eV_per_atom": -1.358, "band_gap_eV": 5.14, "least_direct_gap_eV": 5.29, "magnetic_order": "none"}, "measured": ["Measured at an unlisted temperature: a = 4.977 Å, b = 5.747 Å and c = 4.674 Å (Eckerlin, Zeitschrift für anorganische und allgemeine Chemie 353, 225, 1967; COD 1535904). The relaxed volume is 0.8% larger. In the measured cell, the relaxed fractional coordinates put every atom within 0.03 Å of its measured place."], "notes_on_the_results": {"notes": ["Relaxed BeSiN₂: space group Pna2_1, 16 atoms in the primitive cell, 8.42 Å³ per atom, 3.21 g/cm³", "Neighbours: Be has 4 N (1 at 1.76, 2 at 1.77 and 1 at 1.78 Å) [BeN₄ tetrahedron]. Si has 4 N (3 at 1.75 and 1 at 1.76 Å) [SiN₄ tetrahedron]. N1 has 2 Si at 1.75 Å and 2 Be at 1.77 Å. N2 has 2 Si at 1.75 and 1.76 Å and 2 Be at 1.76 and 1.78 Å. The shortest Be–Si distance is 2.87 Å, Be–Be 2.88 Å and Si–Si 2.88 Å.", "Formation energy: −1.358 eV per atom, from hcp Be (space group P6_3/mmc), Si (space group Fd-3m) and N₂ molecules.", "Magnetism: no moments survive from a start with parallel spins.", "Band gap (rev-vdW-DF2): 5.14 eV, indirect, from Γ to a point near k = (0, 0.35, 0). The least direct gap is 5.29 eV, at a point near k = (0, 0.28, 0). Here k is in the reciprocal axes of the conventional cell."]}, "run_times": {"this_calculation": ["VASP, rev-vdW-DF2 single point, 2 runs (16 atoms): 23 s (36 k-points, spin-polarised, light settings) and 29 s (150 k-points) on 32 vCPUs (AMD EPYC).", "The learned potential PET-OMat, finite-difference Hessian to precondition DFT's relaxation (16 atoms): 17 s on 4 vCPUs (AMD EPYC).", "VASP, rev-vdW-DF2 relaxation (16 atoms, 36 k-points, 3 steps): 52 s on 32 vCPUs (AMD EPYC).", "VASP, rev-vdW-DF2 single point with band energies (16 atoms, 72 k-points, bands at 133 k-points): 43 s on 32 vCPUs (AMD EPYC).", "Together these used 80 vCPU-minutes."]}}